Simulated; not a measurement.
{"subject": "A step of wet etching: the Si–O bond of SiF₃–OGe(OH)₃, attacked in water by F⁻, with 3 further water molecules", "context": "The cluster is a free molecule that stands for one site of SiGe's oxide, with no lattice to hold it. The etchant is met in ammonium fluoride and buffered HF. Clusters and etchants are crossed systematically, so this needn't be a workable etch, and one step's rate isn't a film's etch rate.", "cluster_smiles": "[OH][Ge]([OH])([OH])[O:2][Si:1](F)(F)F", "etchant_smiles": "[F-:3]", "numbered_atoms": "1 is the centre, 2 leaves it, and 3 or an atom like it attacks. Protons on N, O, S and halogens are free to move, so the names are of the starting forms.", "total_charge": -1, "method": {"search": "A learned potential (OrbMol-v2), with a correction for the solvent that we fitted to DFT, searched at random for the complexes, intermediates and saddles, with protons passing directly or by way of the other molecules. It kept only paths on which the named etchant breaks the named bond, though a water may bind the centre too, and which leave the cluster's other bonds whole. So an attack by another of the molecules, on another bond or on a capping group may be faster. Most of that search ran on a quicker network that we taught to copy the potential, which then refined the lowest. All structures are closed shells, so no path by way of radicals, or of the solid's own electrons and holes, was searched.", "structures_and_vibrations": "B3LYP-D4 in PySCF, in a C-PCM continuum of water with SMD's radii (but at least 2 Å for metals), then converged the lowest candidates, followed each saddle downhill to both its ends by relaxations in short steps, and gave the vibrations, by differences of its forces. Its basis is def2-SVP on H to F, and def2-TZVP on heavier atoms without the main groups' f functions, with diffuse functions on N, chalcogens and halogens. Every structure, vibration and energy here is from DFT or beyond. ", "energies": "Final energies are single points by PySCF, in the def2-TZVPD basis with density fitting, in SMD's continuum of water at 25 °C, with SMD18's radii for Br and I and at least 2 Å for each metal. Elements past Kr have def2's scalar-relativistic core potentials, and there is no other relativity, no spin–orbit coupling and no counterpoise correction. The second continuum is C-PCM, with 1.2 times the van der Waals radii (1.32 Å for H, and at least 2.4 Å for metals) and no surface tensions. The values in a vacuum are on the same structures. There most ions with two or more negative charges don't bind their last electrons, which only the basis holds in. CCSD(T) is a composite estimate of its basis limit in a vacuum, with ωB97M-V's solvation energy added: Hartree–Fock in quadruple zeta, MP2's correlation extrapolated from triple and quadruple zeta (both by PySCF), and Psi4's DLPNO-CCSD(T) less its local MP2 in triple zeta, with its normal cut-offs, but for a tight one on pairs and looser ones on triples. The bases are jun-cc-pV(n+d)Z for H, B to F and Al to Cl, cc-pwCVnZ for the d block, and aug-cc-pwCVnZ less its highest diffuse shell for the heavier p block, with core potentials from Cu on. The d block's outer cores and the heavier p block's d shells are correlated, and other cores are frozen. On 14 small reactions of ours, the local approximation was 0.014 eV (0.6% of their mean size) from canonical CCSD(T) on average, and at most 0.04 eV (3%), and bound every complex a little too weakly.", "charges_and_bond_orders": "Charges, Wiberg's bond orders (both in intrinsic atomic orbitals) and frontier levels are ωB97M-V's in SMD. Atoms are numbered by their lines in that point's own structure, and angles are in degrees.", "free_energies": "A free energy adds to each method's energy the zero-point and thermal terms of a rigid rotor and harmonic oscillator, with Grimme's free-rotor entropy for soft modes, at 1 mol/L. Each state is the lowest arrangement that was found for it, with no symmetry number or entropy of conformers, so values are for one bond. Changes of conformer and of hydrogen bonds, the moves of protons away from an intermediate's centre or within the reactants' and products' complexes, and a metal's uptake of water are all taken to be fast.", "barriers_and_rates": "The barrier is the largest rise in free energy along the path, from the separate reactants, their complex, or any intermediate that is reached before that rise's top. B3LYP-D4, with estimated thermal terms, judges which minima off the path are so reached. But where such a minimum seemed deep enough to raise the barrier, and its way in lay within about 30 kJ/mol of that top, ωB97M-V at 25 °C settles it for all methods. Every method's barrier is along the path that is lowest by ωB97M-V, which needn't be its own lowest. Rates are Eyring's, with no tunnelling or recrossing. The continuum is that of pure water at 25 °C at every temperature, which is a rough stand-in for a hot or concentrated bath, and its own entropy is counted in the energy. Bringing molecules together costs a gas's entropy here, so a barrier from the separate reactants probably grows too fast with temperature, by roughly 15 kJ/mol in 100 K, and these rates give no reliable activation energy."}, "known_errors": "These calculations missed their check against measurements, in every method. On 31 measured rates of molecules in water, ωB97M-V's barriers are 13 kJ/mol (17%) off on average, which is over a hundredfold in rate. It orders 49 of 53 clearly different pairs of molecules' rates rightly, but its differences are about as far off as the measured ones are large. Against 19 etch rates of Si, Ge and their compounds, each taken as one site's barrier, it's 27 kJ/mol (30%) off, and orders only 16 of 21 clear pairs rightly, so it doesn't predict selectivities. Its 22 activation energies are 30 kJ/mol (51%) too low on average. No molecule tested an oxidation, fluoride's attack on Si, or any bond of Si or Ge but Si–O, and nothing tested HfO₂, ZrO₂, a low-k film or any III–V compound but AlN. For Si–O bonds, ωB97M-V's barriers are 13 kJ/mol (19%) too high on average for four methylsiloxanes with H₃O⁺ and OH⁻, but 30 (30%) too low against six etch rates of silica. In our own tests, three new searches in place of the one, with an earlier and less thorough way of following them up, moved 102 barriers by 4 kJ/mol (6%) on average, 13 of them by over 10, and by at most 26. Converging and vibrating the structures again in a triple-zeta basis on every atom moved 21 smaller cases' barriers by 1.2 kJ/mol (1.4%) on average, and by at most 4. The forces leave out the grid's response. Adding it, on a finer grid, moved 34 structures' free energies by 0.3 kJ/mol on average (0.4% of a typical barrier), and by at most 3.", "separate_reactants": {"about": "The zero of every level is the cluster alone at 1 mol/L, and the etchant together with its waters at 1 mol/L, each in the continuum.", "cluster": {"centre": "Si6", "centre's_charge": 2.15, "centre's_neighbours": [{"atoms": "Si6–O5", "group": "O(Ge), which leaves", "length_ang": 1.58, "bond_order": 0.82, "charge": -0.99, "hydrogen_bonds_accepted": 0}, {"atoms": "Si6–F7", "group": "F", "length_ang": 1.585, "bond_order": 0.66, "charge": -0.57, "hydrogen_bonds_accepted": 0, "angle_from_the_leaving_atom": 110}, {"atoms": "Si6–F8", "group": "F", "length_ang": 1.587, "bond_order": 0.66, "charge": -0.57, "hydrogen_bonds_accepted": 0, "angle_from_the_leaving_atom": 113}, {"atoms": "Si6–F9", "group": "F", "length_ang": 1.586, "bond_order": 0.66, "charge": -0.57, "hydrogen_bonds_accepted": 0, "angle_from_the_leaving_atom": 113}], "highest_filled_eV": -11.85, "lowest_empty_eV": 0.317}, "etchant_with_its_waters": {"molecules": "F⁻ + 3 H₂O", "highest_filled_eV": -11.043, "imaginary_modes_counted_as_real_per_cm": ["44i"]}}, "mechanism": "associative: the centre takes a new group, and the bond breaks afterwards", "lowest_path_found": [{"point": "the reactants' complex", "molecules": "GeSiH₃O₄F₃ + F⁻ + 3 H₂O", "free_energy_at_25_C_kJ_per_mol": {"ωB97M-V": 13.6, "PBE0-D3(BJ)": 9.5, "r²SCAN-D4": 2.2, "LC-ωPBE-D3(BJ)": 18.3, "ωB97M-V in C-PCM": 2.6}, "energy_without_thermal_terms_by_ωB97M-V_kJ_per_mol": -64.3, "centre": "Si6", "centre's_charge": 2.12, "centre's_neighbours": [{"atoms": "Si6–O5", "group": "O(Ge), which leaves", "length_ang": 1.577, "bond_order": 0.84, "charge": -0.99, "hydrogen_bonds_accepted": 0}, {"atoms": "Si6–F7", "group": "F", "length_ang": 1.592, "bond_order": 0.65, "charge": -0.57, "hydrogen_bonds_accepted": 0, "angle_from_the_leaving_atom": 112}, {"atoms": "Si6–F8", "group": "F", "length_ang": 1.586, "bond_order": 0.66, "charge": -0.57, "hydrogen_bonds_accepted": 0, "angle_from_the_leaving_atom": 112}, {"atoms": "Si6–F9", "group": "F", "length_ang": 1.587, "bond_order": 0.65, "charge": -0.57, "hydrogen_bonds_accepted": 0, "angle_from_the_leaving_atom": 114}]}, {"point": "held point 1", "what": "No lower saddle was found for this part, in which Si6–F10 forms. In its place this is the structure relaxed with Si6–F10 held apart, from which DFT falls to the bonded side when it's let go.", "force_left_on_that_bond_eV_per_ang": 0.03, "free_energy_at_25_C_kJ_per_mol": {"ωB97M-V": 12.7, "PBE0-D3(BJ)": 8.9, "r²SCAN-D4": 1.8, "LC-ωPBE-D3(BJ)": 15.8, "ωB97M-V in C-PCM": 5.2}, "energy_without_thermal_terms_by_ωB97M-V_kJ_per_mol": -58.7, "note": "By ωB97M-V, with the thermal terms, it lies under a neighbouring minimum, and so is no barrier from that side.", "centre": "Si6", "centre's_charge": 2.12, "centre's_neighbours": [{"atoms": "Si6–O5", "group": "O(Ge), which leaves", "length_ang": 1.575, "bond_order": 0.84, "charge": -0.99, "hydrogen_bonds_accepted": 0}, {"atoms": "Si6–F7", "group": "F", "length_ang": 1.586, "bond_order": 0.66, "charge": -0.57, "hydrogen_bonds_accepted": 0, "angle_from_the_leaving_atom": 115}, {"atoms": "Si6–F8", "group": "F", "length_ang": 1.593, "bond_order": 0.65, "charge": -0.57, "hydrogen_bonds_accepted": 0, "angle_from_the_leaving_atom": 111}, {"atoms": "Si6–F9", "group": "F", "length_ang": 1.586, "bond_order": 0.66, "charge": -0.57, "hydrogen_bonds_accepted": 0, "angle_from_the_leaving_atom": 112}, {"atoms": "Si6–F10", "group": "F", "length_ang": 3.279, "bond_order": 0, "charge": -0.67, "hydrogen_bonds_accepted": 3, "angle_from_the_leaving_atom": 78}], "other_imaginary_modes_counted_as_real_per_cm": ["31i"]}, {"point": "intermediate 1", "what": "an adduct", "molecules": "GeSiH₃O₄F₄⁻ + 3 H₂O", "free_energy_at_25_C_kJ_per_mol": {"ωB97M-V": -41.8, "PBE0-D3(BJ)": -36.7, "r²SCAN-D4": -45.2, "LC-ωPBE-D3(BJ)": -34.3, "ωB97M-V in C-PCM": -53.0}, "energy_without_thermal_terms_by_ωB97M-V_kJ_per_mol": -124.8, "centre": "Si6", "centre's_charge": 2.04, "centre's_neighbours": [{"atoms": "Si6–O5", "group": "O(Ge), which leaves", "length_ang": 1.649, "bond_order": 0.71, "charge": -0.99, "hydrogen_bonds_accepted": 0}, {"atoms": "Si6–F7", "group": "F", "length_ang": 1.635, "bond_order": 0.59, "charge": -0.6, "hydrogen_bonds_accepted": 0, "angle_from_the_leaving_atom": 122}, {"atoms": "Si6–F8", "group": "F", "length_ang": 1.632, "bond_order": 0.6, "charge": -0.6, "hydrogen_bonds_accepted": 0, "angle_from_the_leaving_atom": 121}, {"atoms": "Si6–F9", "group": "F", "length_ang": 1.702, "bond_order": 0.51, "charge": -0.64, "hydrogen_bonds_accepted": 0, "angle_from_the_leaving_atom": 93}, {"atoms": "Si6–F10", "group": "F", "length_ang": 1.714, "bond_order": 0.49, "charge": -0.62, "hydrogen_bonds_accepted": 1, "angle_from_the_leaving_atom": 90}]}, {"point": "saddle 1", "what": "Between the two ends of its descents, Si6–O11 forms.", "unstable_mode_per_cm": "68i", "that_mode_mostly_changes": ["Si6–O11"], "free_energy_at_25_C_kJ_per_mol": {"ωB97M-V": -22.4, "PBE0-D3(BJ)": -11.5, "r²SCAN-D4": -24.4, "LC-ωPBE-D3(BJ)": -11.8, "ωB97M-V in C-PCM": -32.0}, "energy_without_thermal_terms_by_ωB97M-V_kJ_per_mol": -104.8, "centre": "Si6", "centre's_charge": 2.02, "centre's_neighbours": [{"atoms": "Si6–O5", "group": "O(Ge), which leaves", "length_ang": 1.695, "bond_order": 0.64, "charge": -0.97, "hydrogen_bonds_accepted": 1}, {"atoms": "Si6–F7", "group": "F", "length_ang": 1.657, "bond_order": 0.57, "charge": -0.61, "hydrogen_bonds_accepted": 0, "angle_from_the_leaving_atom": 151}, {"atoms": "Si6–F8", "group": "F", "length_ang": 1.7, "bond_order": 0.51, "charge": -0.62, "hydrogen_bonds_accepted": 0, "angle_from_the_leaving_atom": 90}, {"atoms": "Si6–F9", "group": "F", "length_ang": 1.634, "bond_order": 0.58, "charge": -0.61, "hydrogen_bonds_accepted": 0, "angle_from_the_leaving_atom": 106}, {"atoms": "Si6–F10", "group": "F", "length_ang": 1.673, "bond_order": 0.54, "charge": -0.63, "hydrogen_bonds_accepted": 0, "angle_from_the_leaving_atom": 89}, {"atoms": "Si6–O11", "group": "OH₂", "length_ang": 2.748, "bond_order": 0.08, "charge": -0.73, "hydrogen_bonds_accepted": 1, "angle_from_the_leaving_atom": 76}], "other_imaginary_modes_counted_as_real_per_cm": ["14i"]}, {"point": "intermediate 2", "what": "an adduct", "molecules": "GeSiH₅O₅F₄⁻ + 2 H₂O", "free_energy_at_25_C_kJ_per_mol": {"ωB97M-V": -30.8, "PBE0-D3(BJ)": -18.3, "r²SCAN-D4": -33.0, "LC-ωPBE-D3(BJ)": -21.9, "ωB97M-V in C-PCM": -37.0}, "energy_without_thermal_terms_by_ωB97M-V_kJ_per_mol": -122.9, "centre": "Si6", "centre's_charge": 1.98, "centre's_neighbours": [{"atoms": "Si6–O5", "group": "O(Ge), which leaves", "length_ang": 1.743, "bond_order": 0.56, "charge": -0.97, "hydrogen_bonds_accepted": 1}, {"atoms": "Si6–F7", "group": "F", "length_ang": 1.713, "bond_order": 0.48, "charge": -0.63, "hydrogen_bonds_accepted": 1, "angle_from_the_leaving_atom": 91}, {"atoms": "Si6–F8", "group": "F", "length_ang": 1.679, "bond_order": 0.53, "charge": -0.64, "hydrogen_bonds_accepted": 0, "angle_from_the_leaving_atom": 95}, {"atoms": "Si6–F9", "group": "F", "length_ang": 1.688, "bond_order": 0.52, "charge": -0.65, "hydrogen_bonds_accepted": 0, "angle_from_the_leaving_atom": 89}, {"atoms": "Si6–F10", "group": "F", "length_ang": 1.692, "bond_order": 0.52, "charge": -0.65, "hydrogen_bonds_accepted": 0, "angle_from_the_leaving_atom": 172}, {"atoms": "Si6–O11", "group": "OH₂", "length_ang": 1.951, "bond_order": 0.36, "charge": -0.69, "hydrogen_bonds_accepted": 0, "angle_from_the_leaving_atom": 88}]}, {"point": "saddle 2", "what": "Between the two ends of its descents, H19 moves from O11 to O12, H20 moves from O12 to O13 and H21 moves from O13 to O5.", "unstable_mode_per_cm": "589i", "that_mode_mostly_changes": ["O12–H20", "O13–H20"], "free_energy_at_25_C_kJ_per_mol": {"ωB97M-V": -1.4, "PBE0-D3(BJ)": 3.7, "r²SCAN-D4": -16.2, "LC-ωPBE-D3(BJ)": 1.4, "ωB97M-V in C-PCM": -3.2}, "energy_without_thermal_terms_by_ωB97M-V_kJ_per_mol": -86.9, "centre": "Si6", "centre's_charge": 1.95, "centre's_neighbours": [{"atoms": "Si6–O5", "group": "O(Ge), which leaves", "length_ang": 1.799, "bond_order": 0.5, "charge": -0.95, "hydrogen_bonds_accepted": 1}, {"atoms": "Si6–F7", "group": "F", "length_ang": 1.705, "bond_order": 0.51, "charge": -0.65, "hydrogen_bonds_accepted": 0, "angle_from_the_leaving_atom": 178}, {"atoms": "Si6–F8", "group": "F", "length_ang": 1.702, "bond_order": 0.51, "charge": -0.65, "hydrogen_bonds_accepted": 0, "angle_from_the_leaving_atom": 91}, {"atoms": "Si6–F9", "group": "F", "length_ang": 1.737, "bond_order": 0.46, "charge": -0.64, "hydrogen_bonds_accepted": 0, "angle_from_the_leaving_atom": 89}, {"atoms": "Si6–F10", "group": "F", "length_ang": 1.699, "bond_order": 0.5, "charge": -0.66, "hydrogen_bonds_accepted": 0, "angle_from_the_leaving_atom": 89}, {"atoms": "Si6–O11", "group": "OH", "length_ang": 1.807, "bond_order": 0.5, "charge": -0.85, "hydrogen_bonds_accepted": 2, "angle_from_the_leaving_atom": 88}], "other_changing_bonds": [{"atoms": "O5–H21", "length_ang": 1.532, "bond_order": 0.18}, {"atoms": "O11–H19", "length_ang": 1.527, "bond_order": 0.19}, {"atoms": "O12–H19", "length_ang": 1.034, "bond_order": 0.65}, {"atoms": "O12–H20", "length_ang": 1.244, "bond_order": 0.39}, {"atoms": "O13–H20", "length_ang": 1.179, "bond_order": 0.45}, {"atoms": "O13–H21", "length_ang": 1.032, "bond_order": 0.65}]}, {"point": "intermediate 3", "what": "an adduct", "molecules": "GeSiH₅O₅F₄⁻ + 2 H₂O", "free_energy_at_25_C_kJ_per_mol": {"ωB97M-V": -14.4, "PBE0-D3(BJ)": -3.8, "r²SCAN-D4": -17.6, "LC-ωPBE-D3(BJ)": -5.3, "ωB97M-V in C-PCM": -21.6}, "energy_without_thermal_terms_by_ωB97M-V_kJ_per_mol": -105.8, "centre": "Si6", "centre's_charge": 1.98, "centre's_neighbours": [{"atoms": "Si6–O5", "group": "OH(Ge), which leaves", "length_ang": 1.981, "bond_order": 0.34, "charge": -0.8, "hydrogen_bonds_accepted": 0}, {"atoms": "Si6–F7", "group": "F", "length_ang": 1.688, "bond_order": 0.52, "charge": -0.64, "hydrogen_bonds_accepted": 0, "angle_from_the_leaving_atom": 83}, {"atoms": "Si6–F8", "group": "F", "length_ang": 1.68, "bond_order": 0.53, "charge": -0.64, "hydrogen_bonds_accepted": 0, "angle_from_the_leaving_atom": 175}, {"atoms": "Si6–F9", "group": "F", "length_ang": 1.681, "bond_order": 0.52, "charge": -0.65, "hydrogen_bonds_accepted": 0, "angle_from_the_leaving_atom": 87}, {"atoms": "Si6–F10", "group": "F", "length_ang": 1.725, "bond_order": 0.48, "charge": -0.62, "hydrogen_bonds_accepted": 1, "angle_from_the_leaving_atom": 87}, {"atoms": "Si6–O11", "group": "OH", "length_ang": 1.737, "bond_order": 0.58, "charge": -0.9, "hydrogen_bonds_accepted": 1, "angle_from_the_leaving_atom": 89}], "imaginary_modes_counted_as_real_per_cm": ["20i"]}, {"point": "saddle 3", "what": "Between the two ends of its descents, Si6–O5 breaks.", "unstable_mode_per_cm": "47i", "that_mode_mostly_changes": ["O5–Si6"], "free_energy_at_25_C_kJ_per_mol": {"ωB97M-V": -14.3, "PBE0-D3(BJ)": -3.9, "r²SCAN-D4": -18.3, "LC-ωPBE-D3(BJ)": -2.3, "ωB97M-V in C-PCM": -22.4}, "energy_without_thermal_terms_by_ωB97M-V_kJ_per_mol": -103.4, "centre": "Si6", "centre's_charge": 2.02, "centre's_neighbours": [{"atoms": "Si6–O5", "group": "OH(Ge), which leaves", "length_ang": 2.611, "bond_order": 0.11, "charge": -0.85, "hydrogen_bonds_accepted": 0}, {"atoms": "Si6–F7", "group": "F", "length_ang": 1.639, "bond_order": 0.57, "charge": -0.62, "hydrogen_bonds_accepted": 0, "angle_from_the_leaving_atom": 175}, {"atoms": "Si6–F8", "group": "F", "length_ang": 1.659, "bond_order": 0.56, "charge": -0.62, "hydrogen_bonds_accepted": 0, "angle_from_the_leaving_atom": 76}, {"atoms": "Si6–F9", "group": "F", "length_ang": 1.679, "bond_order": 0.54, "charge": -0.64, "hydrogen_bonds_accepted": 0, "angle_from_the_leaving_atom": 84}, {"atoms": "Si6–F10", "group": "F", "length_ang": 1.692, "bond_order": 0.51, "charge": -0.6, "hydrogen_bonds_accepted": 1, "angle_from_the_leaving_atom": 82}, {"atoms": "Si6–O11", "group": "OH", "length_ang": 1.701, "bond_order": 0.64, "charge": -0.89, "hydrogen_bonds_accepted": 1, "angle_from_the_leaving_atom": 81}]}, {"point": "the products' complex", "molecules": "SiHOF₄⁻ + GeH₄O₄ + 2 H₂O", "free_energy_at_25_C_kJ_per_mol": {"ωB97M-V": -31.0, "PBE0-D3(BJ)": -27.9, "r²SCAN-D4": -37.3, "LC-ωPBE-D3(BJ)": -23.0, "ωB97M-V in C-PCM": -37.2}, "energy_without_thermal_terms_by_ωB97M-V_kJ_per_mol": -117.4, "centre": "Si6", "centre's_charge": 2.04, "centre's_neighbours": [{"atoms": "Si6–O5", "group": "OH(Ge), which leaves", "length_ang": 4.007, "bond_order": 0, "charge": -0.88, "hydrogen_bonds_accepted": 0}, {"atoms": "Si6–F7", "group": "F", "length_ang": 1.68, "bond_order": 0.53, "charge": -0.65, "hydrogen_bonds_accepted": 0}, {"atoms": "Si6–F8", "group": "F", "length_ang": 1.634, "bond_order": 0.6, "charge": -0.6, "hydrogen_bonds_accepted": 0}, {"atoms": "Si6–F9", "group": "F", "length_ang": 1.718, "bond_order": 0.49, "charge": -0.62, "hydrogen_bonds_accepted": 1}, {"atoms": "Si6–F10", "group": "F", "length_ang": 1.652, "bond_order": 0.57, "charge": -0.59, "hydrogen_bonds_accepted": 1}, {"atoms": "Si6–O11", "group": "OH", "length_ang": 1.651, "bond_order": 0.73, "charge": -0.91, "hydrogen_bonds_accepted": 1}]}], "barrier": {"at_25_C_kJ_per_mol": {"ωB97M-V": 40.4, "PBE0-D3(BJ)": 40.4, "r²SCAN-D4": 29.0, "LC-ωPBE-D3(BJ)": 35.6, "ωB97M-V in C-PCM": 49.8}, "range_over_the_methods_kJ_per_mol": 20.8, "that_range_as_percent_of_ωB97M-V's_barrier": 51, "by_ωB97M-V_it_runs": "from intermediate 1 to saddle 2", "its_parts_by_ωB97M-V_kJ_per_mol": {"energy_in_a_vacuum": 123.1, "the_continuum": -85.1, "zero_point_energy": -6.8, "thermal_enthalpy": -7.5, "minus_T_times_entropy": 16.8}, "the_same_rise_by_the_structures'_B3LYP-D4_kJ_per_mol": 41.0}, "rates": [{"celsius": 25, "barrier_by_ωB97M-V_kJ_per_mol": 40.4, "log10_of_the_rate_per_second_with_1_mol_per_L_of_etchant": {"ωB97M-V": 5.7, "PBE0-D3(BJ)": 5.7, "r²SCAN-D4": 7.7, "LC-ωPBE-D3(BJ)": 6.6, "ωB97M-V in C-PCM": 4.1}}, {"celsius": 80, "barrier_by_ωB97M-V_kJ_per_mol": 43.0, "log10_of_the_rate_per_second_with_1_mol_per_L_of_etchant": {"ωB97M-V": 6.5, "PBE0-D3(BJ)": 6.5, "r²SCAN-D4": 8.2, "LC-ωPBE-D3(BJ)": 7.2, "ωB97M-V in C-PCM": 5.1}}], "net_reaction": {"about": "That bond's reaction with the neutral reagent, between separate molecules in the continuum with no explicit water, each at 1 mol/L but for water, which is pure. Against eight measured equilibria, ωB97M-V's net reactions are 28 kJ/mol (109%) too favourable for the four in which HF replaces a borate's OH, and 6 (47%) off on average for the rest. Against the NBS tables (Wagman et al., J. Phys. Chem. Ref. Data 11, Suppl. 2, 1982), ωB97M-V in SMD hydrates a lone HF 14 kJ/mol (43%) too weakly, and a water 4 kJ/mol (16%) too strongly, which by itself makes the side with HF too high.", "smiles": "F + [OH][Ge]([OH])([OH])[O][Si](F)(F)F >> F[Si](F)(F)F + [OH][Ge]([OH])([OH])[OH]", "free_energy_at_25_C_kJ_per_mol": {"ωB97M-V": -15.2, "PBE0-D3(BJ)": -14.6, "r²SCAN-D4": -19.8, "LC-ωPBE-D3(BJ)": -11.6, "CCSD(T)": -18.0, "ωB97M-V in C-PCM": -12.3}, "energy_without_thermal_terms_by_ωB97M-V_kJ_per_mol": -7.1}, "other_saddles_or_held_points": {"about": "These are the structures' own B3LYP-D4 energies, with no thermal terms, above the reactants' complex. None is on the paths above.", "list": [{"between": ["intermediate 2", "an adduct"], "is_a_saddle": true, "energy_kJ_per_mol": -5.1, "changing_bonds_ang": ["O–H 1.50", "O–H 1.04", "O–H 1.22", "O–H 1.21"]}, {"between": ["the reactants' complex", "an adduct"], "is_a_saddle": true, "energy_kJ_per_mol": 2.5, "changing_bonds_ang": ["Si–O 3.00"]}, {"between": ["intermediate 3", "an adduct"], "is_a_saddle": true, "energy_kJ_per_mol": 4.2, "changing_bonds_ang": ["O–H 1.55", "O–H 1.03", "O–H 1.20", "O–H 1.23"]}, {"between": ["an adduct", "an adduct"], "is_a_saddle": true, "energy_kJ_per_mol": 13.6, "changing_bonds_ang": ["Si–F 2.34", "F–H 1.08", "O–H 1.28"]}, {"between": ["an adduct", "a side reaction's product"], "is_a_saddle": true, "energy_kJ_per_mol": 18.4, "changing_bonds_ang": ["Ge–O 2.65", "Si–F 2.28", "F–H 1.20", "O–H 1.15", "O–H 1.03", "O–H 1.55"]}]}, "starts_in_the_search": 10168, "series": ["SiF₃ bound to a glass's dopant through O, in which what changes is the group that leaves", "SiF₃–OGe(OH)₃ with each etchant"], "structures_ang": {"the separate cluster": ["O -0.639 -1.499 -1.902", "Ge 0.127 -1.012 -0.395", "O -0.055 -2.439 0.616", "O 1.752 -0.330 -0.516", "O -0.787 0.347 0.323", "Si -0.671 1.840 0.829", "F -2.100 2.400 1.221", "F -0.073 2.823 -0.263", "F 0.247 1.987 2.114", "H -0.573 -0.823 -2.597", "H 0.378 -2.349 1.482", "H 2.395 -0.945 -0.910"], "the reactants' complex": ["O 0.335 -0.676 3.532", "Ge -0.212 -0.138 1.941", "O 0.239 1.557 1.856", "O -1.891 -0.537 1.655", "O 0.740 -1.034 0.690", "Si 2.193 -1.275 0.127", "F 3.039 -2.259 1.049", "F 2.155 -1.961 -1.303", "F 3.073 0.040 0.003", "F -2.686 0.565 -0.460", "O 0.826 0.864 -2.143", "O -1.277 -0.880 -2.102", "O -0.776 2.393 -0.459", "H 0.100 -1.598 3.725", "H -0.109 1.960 1.002", "H -2.246 -0.099 0.804", "H -1.858 -0.361 -1.477", "H 0.974 1.169 -3.050", "H 0.108 0.184 -2.211", "H -1.020 -1.671 -1.604", "H -0.150 1.983 -1.100", "H -1.556 1.777 -0.477"], "held point 1": ["O -2.777 -1.702 -2.175", "Ge -1.420 -1.357 -1.098", "O -2.092 -1.563 0.507", "O -0.017 -2.320 -1.530", "O -0.924 0.359 -1.318", "Si -0.912 1.824 -0.739", "F -1.248 1.932 0.808", "F -2.001 2.733 -1.464", "F 0.470 2.557 -0.998", "F 1.430 0.386 1.049", "O 2.008 2.747 1.973", "O -0.345 -0.881 2.368", "O 2.197 -0.982 -0.958", "H -2.507 -1.774 -3.105", "H -1.431 -1.333 1.231", "H 0.845 -1.846 -1.316", "H 0.377 -0.388 1.867", "H 1.622 3.384 1.355", "H 1.777 1.855 1.593", "H 0.094 -1.649 2.764", "H 2.923 -1.548 -0.657", "H 1.932 -0.434 -0.156"], "intermediate 1": ["O 0.248 -2.591 -0.950", "Ge 1.301 -1.329 -0.309", "O 2.708 -2.227 0.295", "O 1.846 -0.162 -1.524", "O 0.393 -0.480 0.958", "Si 0.824 0.746 1.972", "F 1.016 2.278 1.436", "F 1.013 0.484 3.572", "F 2.487 0.472 1.735", "F -0.832 1.089 2.251", "O -0.066 1.720 -1.896", "O -2.226 -1.547 -1.314", "O -2.115 0.977 -0.188", "H -0.674 -2.242 -1.095", "H 3.294 -1.648 0.810", "H 1.157 0.544 -1.675", "H -2.905 -2.061 -0.851", "H -0.812 1.509 -1.285", "H 0.255 2.588 -1.606", "H -2.233 -0.662 -0.877", "H -1.763 1.015 0.727", "H -2.916 1.524 -0.188"], "saddle 1": ["O -1.668 -0.618 1.286", "Ge -0.807 0.925 1.085", "O -1.790 2.075 0.180", "O -0.585 1.786 2.626", "O 0.717 0.599 0.226", "Si 2.085 -0.202 0.828", "F 2.905 -1.588 1.220", "F 1.340 -0.312 2.353", "F 3.141 0.971 1.249", "F 2.624 -0.390 -0.745", "O 0.321 -2.240 0.290", "O -2.489 0.969 -2.194", "O 0.081 0.127 -2.444", "H -1.076 -1.346 0.978", "H 0.200 -0.819 -2.615", "H 0.078 1.327 3.168", "H -2.098 1.705 -0.690", "H 0.626 -3.084 0.658", "H 0.243 -2.396 -0.665", "H 0.398 0.261 -1.519", "H -1.578 0.628 -2.388", "H -2.669 1.624 -2.886"], "intermediate 2": ["O 1.572 1.697 0.460", "Ge -0.144 1.566 0.914", "O -0.317 1.832 2.661", "O -1.067 2.939 0.252", "O -0.822 0.058 0.319", "Si -0.753 -1.534 1.026", "F 0.086 -0.916 2.386", "F -2.236 -1.413 1.805", "F -1.437 -2.168 -0.381", "F -0.481 -3.101 1.601", "O 1.000 -1.752 0.198", "O -0.953 0.278 -2.397", "O 1.645 -0.050 -1.718", "H 1.752 1.145 -0.335", "H -0.176 0.979 3.110", "H -0.913 3.061 -0.698", "H -1.220 1.193 -2.572", "H 1.249 -1.154 -0.569", "H 0.781 0.116 -2.178", "H 1.195 -2.664 -0.067", "H -1.056 0.165 -1.418", "H 2.295 -0.278 -2.399"], "saddle 2": ["O 2.745 -1.389 1.467", "Ge 1.203 -1.368 0.583", "O 1.407 -1.384 -1.188", "O 0.510 -2.919 1.113", "O 0.131 -0.030 1.008", "Si 0.527 1.643 0.477", "F 0.924 3.203 -0.084", "F 0.828 2.119 2.083", "F 2.191 1.166 0.333", "F -1.109 2.068 0.649", "O 0.247 1.114 -1.229", "O -2.017 0.046 -1.731", "O -2.291 -0.695 0.549", "H 3.158 -0.511 1.387", "H 1.070 -0.505 -1.491", "H -0.307 -3.134 0.636", "H -2.673 0.721 -1.969", "H 0.515 1.796 -1.861", "H -1.117 0.536 -1.598", "H -2.255 -0.375 -0.585", "H -1.337 -0.437 0.849", "H -2.349 -1.664 0.604"], "intermediate 3": ["O -3.125 -0.432 -0.963", "Ge -1.377 -0.305 -1.214", "O -1.040 0.643 -2.661", "O -0.798 -1.969 -1.262", "O -0.593 0.556 0.172", "Si 1.006 1.726 0.147", "F 0.592 1.993 1.762", "F 2.354 2.722 0.260", "F -0.016 2.965 -0.351", "F 1.914 0.345 0.642", "O 1.250 1.298 -1.518", "O -0.914 -0.951 2.296", "O 1.019 -2.191 0.756", "H -3.579 0.420 -1.072", "H -0.130 1.018 -2.496", "H -0.106 -2.133 -0.569", "H -0.736 0.077 1.051", "H 1.892 0.584 -1.632", "H -0.579 -0.581 3.127", "H -0.223 -1.581 1.995", "H 1.489 -1.329 0.699", "H 1.702 -2.874 0.830"], "saddle 3": ["O 0.634 -3.241 1.094", "Ge 0.763 -1.652 0.303", "O 2.386 -0.996 0.561", "O 0.417 -2.070 -1.381", "O -0.368 -0.435 0.948", "Si 0.278 2.093 0.840", "F 0.572 3.698 0.692", "F -1.290 2.052 0.300", "F -0.308 2.124 2.413", "F 0.762 1.660 -0.723", "O 1.764 1.472 1.388", "O -0.770 0.176 -2.424", "O -2.654 -0.636 -0.542", "H 0.971 -3.228 2.005", "H 2.290 -0.047 0.851", "H 0.026 -1.303 -1.869", "H -0.767 0.463 -3.350", "H 1.830 1.457 2.354", "H -0.254 0.844 -1.925", "H -2.875 -1.566 -0.698", "H -2.151 -0.359 -1.340", "H -1.255 -0.507 0.504"], "the products' complex": ["O -0.378 -2.495 -2.906", "Ge -0.332 -1.288 -1.613", "O -1.257 -2.067 -0.322", "O 1.340 -0.958 -1.104", "O -1.096 0.205 -2.215", "Si -1.309 1.227 1.654", "F -2.938 0.820 1.682", "F -1.532 2.220 2.932", "F 0.323 1.760 1.587", "F -1.505 1.839 0.132", "O -0.868 -0.355 1.826", "O 1.676 -1.248 1.645", "O 1.813 1.648 -0.711", "H 0.102 -0.562 1.859", "H -1.229 -1.526 0.504", "H 1.524 0.024 -1.052", "H 0.159 -2.242 -3.674", "H -1.217 0.868 -1.508", "H 1.657 -1.221 0.660", "H 2.390 -0.644 1.898", "H 1.280 1.775 0.102", "H 1.397 2.219 -1.375"]}, "run_times": ["search by a learned potential (OrbMol-v2) plus a model of solvation, 3 runs (10 to 22 atoms): 102 to 1,388 s each on 16 vCPUs (AMD EPYC, Intel Xeon).", "convergence of saddles, with the descents to their ends, by B3LYP-D4 in C-PCM water, in PySCF, 9 runs (22 atoms): 447 to 678 s each on 8 vCPUs (AMD EPYC, Intel Xeon).", "relaxation of the lowest candidates by B3LYP-D4 in C-PCM water, in PySCF, 7 runs (12 to 22 atoms): 245 to 595 s each on 8 vCPUs (AMD EPYC).", "vibrations by B3LYP-D4 in C-PCM water, in PySCF, 10 runs (12 to 22 atoms): 123 to 841 s each on 16 vCPUs (AMD EPYC, Intel Xeon).", "relaxation of the lowest candidates by B3LYP-D4 in C-PCM water, in PySCF, 4 runs (2 to 10 atoms): 12 to 149 s each on 4 vCPUs (AMD EPYC, Intel Xeon).", "vibrations by B3LYP-D4 in C-PCM water, in PySCF, 4 runs (2 to 10 atoms): 7 to 126 s each on 4 vCPUs (AMD EPYC, Intel Xeon).", "search by a learned potential (OrbMol-v2) plus a model of solvation, 3 runs (2 to 9 atoms): 11 to 198 s each on 4 vCPUs (AMD EPYC, Intel Xeon).", "def2-TZVPD single points in PySCF, in four functionals in SMD water, and in ωB97M-V also in C-PCM and a vacuum, 14 runs (2 to 22 atoms): 11 to 1,288 s each on 4 vCPUs (AMD EPYC, Intel Xeon)."]}